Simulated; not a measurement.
{"formula": "C8H4Br2O2", "space_group": "C2/c", "property": "orbital make-up of the electronic states", "method": {"name": "r²SCAN+rVV10, with Löwdin's projections of the states", "program": "our DFT code", "known_error": "In our tests on 61 crystals, our DFT code and VASP agreed within 0.05 eV on a centre and 1 point on a share nine times in ten, but another choice of orbitals often changes a share by 10 to 60% of itself, and typically moves a centre by 0.1 eV, or by 0.3 for an early metal's d and 0.7 for a metal's p."}, "notes": ["Our DFT code projects the states on free atoms' orbitals, made orthogonal by Löwdin's method, and our own script averages over energy, so counts and shares are approximate.", "A shell's centre is the mean energy of the middle 80% of its filled states, over all its element's atoms, and its marks are the means around their 10% and 90% points. Its count includes its share of the bonds, so a formally empty shell has one too.", "What a shell has below the lowest energy that is counted, as in the 2s bands of N, O and F, is left out, so its count can be short.", "Energies are from the valence-band top, and states are counted down to −12 eV. A shell may have gaps between its marks, so its centre is a mean and needn't be a level. Weight in a distant band can pull a mark far out, and the centre too.", "The shares of the highest filled and the lowest empty state are means over any states that are degenerate with them. Those within 0.3 eV can differ, since a flatter band nearby can outweigh that state.", "The rest of the states lies in shells that aren't named, such as most elements' outer s, or in no orbital, as between the atoms.", "These states are calculated without spin–orbit coupling, which would split Br 4p.", "The remaining notes are on the crystal's structure and ground state.", "In a crystal of molecules, the gap in r²SCAN+rVV10 was typically 35 to 45% narrower than by G₀W₀ in our tests."], "values": {"filled_shells": {"C 2p": {"electrons_per_atom": 2.7, "centre_eV": -5.23, "lower_mark_eV": -9.9, "upper_mark_eV": -0.6}, "H 1s": {"electrons_per_atom": 0.7, "centre_eV": -7.17, "lower_mark_eV": -9.9, "upper_mark_eV": -5.1}, "O 2p": {"electrons_per_atom": 4.0, "centre_eV": -5.85, "lower_mark_eV": -9.5, "upper_mark_eV": -2.8}, "Br 4p": {"electrons_per_atom": 5.0, "centre_eV": -3.09, "lower_mark_eV": -6.3, "upper_mark_eV": -1.3}}, "shares_within_0.3_eV_of_the_valence_band_top_percent": {"C 2p": 94, "O 2p": 3, "Br 4p": 2, "the rest": 1}, "shares_within_0.3_eV_of_the_conduction_band_bottom_percent": {"C 2p": 66, "O 2p": 13, "Br 4p": 7, "H 1s": 1, "the rest": 13}, "shares_of_the_highest_filled_state_percent": {"C 2p": 94, "O 2p": 4, "Br 4p": 1, "the rest": 1}, "shares_of_the_lowest_empty_state_percent": {"C 2p": 74, "O 2p": 15, "Br 4p": 2, "H 1s": 1, "the rest": 8}}, "structure": {"cell": {"a": 17.2, "b": 3.794, "c": 13.747, "beta": 115.36}, "sites": [["C", "8f", 0.009, 0.223, 0.3897], ["C", "8f", 0.0283, 0.3187, 0.307], ["C", "8f", 0.1165, 0.4304, 0.3587], ["C", "8f", 0.1436, 0.3963, 0.4665], ["H", "8f", 0.0482, 0.1177, 0.1075], ["H", "8f", 0.2031, 0.4525, 0.5353], ["O", "8f", 0.0779, 0.2686, 0.4862], ["Br", "8f", 0.1825, 0.3945, 0.7909]], "relaxed_in": "r²SCAN+rVV10", "starting_structure": "a measured one from the Crystallography Open Database"}, "ground_state": {"method": "r²SCAN+rVV10", "program": "our DFT code", "energy_above_hull_meV_per_atom": 384, "magnetic_order": "none"}, "run_times": {"this_property": ["Our DFT code, r²SCAN+rVV10 single point with density of states (32 atoms, 7×7×7 k-mesh, 15×15×15 k-mesh for the density of states): 12 min on 16 vCPUs (AMD EPYC)."]}}